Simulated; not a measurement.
{"formula": "BeSnAs2", "space_group": "I-42d", "property": "effective masses", "method": {"name": "r²SCAN without spin–orbit coupling or phonons, as the bare bands' conductivity masses, averaged over each edge's carriers at 300 K", "program": "The DFT code and BoltzTraP2 26.3.1", "known_error": "In our tests against HSE06 with spin–orbit coupling, r²SCAN's mean masses were 8% off for the electrons of 12 semiconductors and 13% off for the holes of nine, which were mostly too light."}, "notes": ["A carrier's mass is the harmonic mean over directions.", "The distance to the next band is the least at one k-point, among the states within 0.1 eV of the edge.", "Spin–orbit coupling on its heavy atoms can change the masses markedly.", "Spin–orbit coupling splits a degenerate valence top, and can make the holes' density-of-states mass lighter.", "Coordinates of k are in the reciprocal axes of the conventional cell.", "The remaining notes are on the crystal's structure and ground state.", "With spin–orbit coupling a gap in r²SCAN is usually too narrow, so it needn't be nearer the real one than the gap without."], "structure": {"cell": {"a": 5.613, "c": 11.293}, "sites": [["Be", "4a", 0, 0, 0], ["Sn", "4b", 0, 0, 0.5], ["As", "8d", 0.1974, 0.25, 0.125]], "relaxed_in": "r²SCAN", "starting_structure": "a calculated one from the Materials Project"}, "values": {"electron_mass_mₑ": 0.33, "electron_masses_by_direction_mₑ": {"in the ab plane": 0.24, "along c": 1.4}, "electron_density_of_states_mass_mₑ": 0.65, "effective_density_of_conduction_states_at_300_K_per_cm3": 1.3e+19, "conduction_bottom_at": "near k = (0, 0, 0.68)", "distance_to_the_next_conduction_band_eV": 0.05, "hole_mass_mₑ": 0.32, "hole_masses_by_direction_mₑ": {"in the ab plane": 0.3, "along c": 0.36}, "hole_density_of_states_mass_mₑ": 0.77, "effective_density_of_valence_states_at_300_K_per_cm3": 1.7e+19, "valence_top_at": "Γ", "distance_to_the_next_valence_band_eV": 0.0}, "ground_state": {"method": "r²SCAN", "program": "dft", "energy_above_hull_meV_per_atom": 0, "magnetic_order": "none"}, "notes_on_the_results": {"notes": ["Two bands meet at the valence top.", "The remaining notes are on the crystal's structure and ground state.", "At its size, the gap in r²SCAN is typically 20 to 40% too narrow, by our tests, and can be under half the real one."]}, "run_times": {"this_property": ["r²SCAN single point with band energies, 2 runs (8 atoms, 75 k-points): 4 s (bands at 1 k-point) and 8 s (bands at 38 k-points) on 4 vCPUs (AMD EPYC).", "r²SCAN single point with band energies, 5 runs (8 atoms, 75 k-points): from 8 s (bands at 170 k-points) to 20 s (bands at 320 k-points) on 16 vCPUs, summing to 85 s.", "BoltzTraP2, band interpolation and Boltzmann transport (8 atoms, 7 bands, 667 irreducible k-points): 23 s on 4 vCPUs (AMD EPYC).", "Together these used 25 vCPU-minutes."]}}